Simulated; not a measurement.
{"formula": "Cu2HgSnSe4", "space_group": "I-42m", "property": "surface energy and work function", "of": {"face": "(0 0 1)", "termination": "half a plane of Cu, with 2 Se at 1.24 Å beneath it as cut"}, "method": {"name": "r²SCAN on a slab", "program": "dft", "known_error": "In our r²SCAN tests, work functions were 0.2 eV too low on average and up to 0.7 (37 faces of 16 crystals), and five elements' mean surface energies within 21% of measurement; compounds' are untested."}, "notes": ["The surface stress is rough: in our test on one face of a metal, it went from 0.8 to 1.9 N/m with the mesh and the thickness.", "The cut leaves half of one plane on each side, and a face that ends in a whole plane can have very different values.", "The cut breaks 11.6 Cu–Se (2.42 Å) bonds per nm², for the two new faces together.", "The slab is bare and stoichiometric. A learned potential (PET-OMat) chose its cut and starting positions, from which r²SCAN relaxed it. A reconstruction may have been missed, and no other thickness was tried.", "The values leave out spin–orbit coupling.", "The remaining notes are on the crystal's structure and ground state.", "r²SCAN puts Cu's and Ag's filled d levels too high, so such a compound's gap is typically 0.6 to 1.1 eV too narrow, and can close."], "caution": "Some of these results are doubtful; see the notes after them.", "values": {"surface_energy_J_per_m2": 0.28, "work_function_eV": null, "tensile_surface_stress_averaged_over_directions_N_per_m": 0.1, "outer_atoms_move_out_from_slab_middle_A": {"Cu": -1.18}}, "structure": {"cell": {"a": 5.865, "c": 11.481}, "sites": [["Cu", "4d", 0, 0.5, 0.25], ["Hg", "2a", 0, 0, 0], ["Sn", "2b", 0, 0, 0.5], ["Se", "8i", 0.2426, 0.2426, 0.3582]], "relaxed_in": "r²SCAN", "starting_structure": "a measured one from the Crystallography Open Database", "slab": {"atoms": 24, "thickness_A": 17.2, "surface_cell": {"a": 5.87, "b": 5.87, "gamma": 90.0}}}, "ground_state": {"method": "r²SCAN", "program": "dft", "energy_above_hull_meV_per_atom": 0, "magnetic_order": "none"}, "notes_on_the_results": {"notes": ["The crystal has next to no gap, but the slab has one of 0.25 eV, and its Fermi level is taken at the middle of that. So its levels are unreliable, and aren't given as values.", "Relaxing moves Cu atoms by up to 1.2 Å, so the values are of a face that has rearranged, and may no longer end as it was cut.", "The atoms of so soft a crystal can stay where the learned potential left them, with forces under the limit, so the outer atoms' moves are unsure."]}, "run_times": {"this_property": ["The learned potential PET-OMat, first guess at the structure, which DFT may not use (8 atoms): 8 s on 4 vCPUs (Intel Xeon).", "The learned potential PET-OMat, screening and relaxations of candidate slabs, 3 runs (at most 112 atoms): from 39 s (1 face) to 3.9 min (13 faces) on 16 vCPUs, summing to 5.3 min.", "r²SCAN relaxation in a fixed cell, 3 runs (cell with vacuum): from 3.5 min (24 atoms, 36 k-points, 4 steps) to 14 min (48 atoms, 21 k-points, 6 steps) on 16 vCPUs (AMD EPYC), summing to 22 min.", "r²SCAN single point, 4 runs: from 59 s (24 atoms, 64 k-points, cell with vacuum) to 7.0 min (48 atoms, 50 k-points, cell with vacuum) on 16 vCPUs (AMD EPYC), summing to 12 min.", "r²SCAN single point, 2 runs (8 atoms): 1.8 min (1,024 k-points) and 3.4 min (1,200 k-points) on 4 vCPUs.", "r²SCAN single point with band energies, 2 runs (cell with vacuum): 3.2 min (24 atoms, 100 k-points, bands at 28 k-points) and 13 min (48 atoms, 50 k-points, bands at 18 k-points) on 16 vCPUs (AMD EPYC).", "Together these used 15 vCPU-hours.", "These runs were for 3 cuts of its faces together."]}}